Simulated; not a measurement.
{"formula": "CaMn2As2", "space_group": "P-3m1", "property": "magnetic ground state among collinear orders", "method": {"name": "r²SCAN", "program": "dft", "known_error": "On insulators without a U in our tests, it told rightly whether a magnet has a net moment or is an antiferromagnet in 124 of 135, missed measured ordered moments by 0.4 μB on average, and gave an order to 9 of 22 that really have none."}, "notes": ["The moments are spins alone, and a site's is that within a sphere whose radius is about 0.4 of its atom's shortest bond."], "caution": "Some of these results are doubtful; see the notes after them.", "structure": {"cell": {"a": 4.225, "c": 6.969}, "sites": [["Ca", "1a", 0, 0, 0], ["Mn", "2d", "1/3", "2/3", 0.3797], ["As", "2d", "1/3", "2/3", 0.7414]], "relaxed_in": "r²SCAN", "starting_structure": "a calculated one from the Materials Project"}, "values": {"magnetic_order": "antiferromagnetic", "kind_of_order_is_decided_in_this_method": true, "net_moment_μB_per_formula_unit": 0.0, "site_moments_μB": {"Mn": [4.05, -4.05]}, "list_of_orders": [{"order": "the ground state's order (spins opposed in all of the Mn–Mn pairs at 3.10 Å, all at 5.29 Å and all at 5.76 Å)", "energy_meV_per_magnetic_atom": -280}, {"order": "spins opposed in 2/3 of the Mn–Mn pairs at 3.10 Å, 1/3 at 5.29 Å and 1/3 at 5.76 Å", "energy_meV_per_magnetic_atom": -280}, {"order": "spins opposed in 2/3 of the Mn–Mn pairs at 3.10 Å, 1/3 at 5.29 Å and 2/3 at 5.76 Å", "energy_meV_per_magnetic_atom": -277}, {"order": "spins opposed in 2/3 of the Mn–Mn pairs at 3.10 Å, none at 5.29 Å and 1/3 at 5.76 Å", "energy_meV_per_magnetic_atom": -274}, {"order": "parallel spins", "energy_meV_per_magnetic_atom": 0}]}, "measured": ["The measured magnetic order is antiferromagnetic, down to 1.8 K, by magnetic susceptibility, on a single crystal (Sangeetha et al., arXiv:1605.02052, 2016).", "A real order can be non-collinear, or repeat over a longer distance than any of the few arrangements that are calculated."], "ground_state": {"method": "r²SCAN", "program": "dft", "energy_above_hull_meV_per_atom": 0}, "notes_on_the_results": {"notes": ["By their coarse meshes of k-points, the list's energies can be several meV off.", "Learned potentials relaxed some other structures of this formula and put them higher, and DFT didn't calculate them, so one may still be lower.", "Spins are opposed in all of the Mn–Mn pairs at 2.96 Å and in none at 4.23 Å. The spins form alternating (001) layers, 1.7 to 5.3 Å apart.", "This is the lowest state found from ten collinear starts. The list's distances and energies, per Mn, are from rougher runs with fewer k-points, on the structure relaxed from parallel spins. With the two compared states relaxed and with the full k-points, this state lies 329 meV per Mn below parallel spins. In rougher runs, whose k-points may differ, another magnetic order has nearly the lowest one's energy, and a gap in r²SCAN that is about 0.6 eV wider. The list leaves out further states, from −269 up. In the list, the state at 0 is a metal.", "By our own fit to the orders' energies, the couplings compete. So a non-collinear order, which this search leaves out, may be lower.", "Without a U, the gap in r²SCAN of a compound with moments on an open d shell can be several times too narrow."]}}